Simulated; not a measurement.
{"formula": "Co2TaGa", "space_group": "Fm-3m", "property": "magnetic moments under pressure", "method": {"name": "r²SCAN, from cells of slightly less and more volume with the shape and atoms relaxed, at 0 K", "program": "dft", "known_error": "In our tests of r²SCAN on three strongly magnetic metals, the net moment's fall with pressure was within 12% of the measured one in two of them, but three times too small in YFe₂, and in 29 crystals whose d ln m/d ln V was 1 or more, another meta-GGA found no magnetic order in half, and typically differed by a factor of two in the rest."}, "notes": ["The values leave out spin–orbit coupling.", "The remaining notes are on the crystal's structure and ground state.", "r²SCAN can give a metal moments that are too large, or that the real one lacks, and can choose the wrong order."], "structure": {"cell": {"a": 5.912}, "sites": [["Co", "8c", 0.25, 0.25, 0.25], ["Ta", "4a", 0, 0, 0], ["Ga", "4b", 0.5, 0.5, 0.5]], "relaxed_in": "r²SCAN", "starting_structure": "a measured one from the Crystallography Open Database"}, "values": {"log_moment_slope_with_log_volume": 1.09, "hydrostatic_bulk_modulus_GPa": 218}, "ground_state": {"method": "r²SCAN", "program": "dft", "energy_above_hull_meV_per_atom": 0, "magnetic_order": "ferromagnetic"}, "notes_on_the_results": {"notes": ["With 2% less and more volume (steps of 0.02 in ln V), and the shape and atoms relaxed, in the same magnetic order, the pressure changes by +4.56 and −4.17 GPa, which is a bulk modulus of 218 GPa.", "The integral of the spin density's size, which is 0.67 μB per atom, changes by −2.12% when squeezed and by +2.22% when stretched, so d ln m/d ln V is 1.09. The net moment doesn't change."]}, "run_times": {"this_property": ["r²SCAN relaxation in a fixed cell, 3 runs (4 atoms, 16×16×16 k-mesh, spin-polarised, 1 step): 16 to 33 s each on 16 vCPUs (Intel Xeon), summing to 66 s."]}}